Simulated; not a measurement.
{"formula": "Bi6O8S", "space_group": "R-3", "property": "lattice thermal conductivity", "of": {"temperature_K": 300}, "method": {"name": "the phonons' Boltzmann equation with three-phonon, four-phonon and isotope scattering, and wave-like tunnelling between branches, on forces from r²SCAN", "program": "The DFT code, phono3py 4.13 and FourPhonon 1.3, with our own scripts for the force constants", "known_error": "In our tests near 300 K, some in PBEsol, crystals that were too anharmonic for this method or had imaginary modes came out at 0.3 to 4 times the measured value."}, "notes": ["The crystal is taken as perfectly ordered, and any mixing of its elements on one kind of site, as in a solid solution, would usually lower the conductivity, and greatly if their masses differ widely.", "Wavevectors q are in the reciprocal axes of the conventional cell.", "The vibrations are calculated without spin–orbit coupling, which can shift them with such heavy atoms.", "The remaining notes are on the crystal's structure and ground state.", "With spin–orbit coupling a gap in r²SCAN is usually too narrow, so it needn't be nearer the real one than the gap without."], "caution": "Some of these results are doubtful; see the notes after them.", "structure": {"cell": {"a": 6.885, "c": 20.487}, "sites": [["Bi", "18f", 0.0004, 0.3203, 0.428], ["O", "6c", 0, 0, 0.404], ["O", "18f", 0.0529, 0.6417, 0.8002], ["S", "3a", 0, 0, 0]], "relaxed_in": "r²SCAN", "starting_structure": "a calculated one from the Alexandria database"}, "values": {"conductivity_W_per_m_K": null}, "ground_state": {"method": "r²SCAN", "program": "dft", "energy_above_hull_meV_per_atom": 26, "magnetic_order": "none"}, "notes_on_the_results": {"notes": ["The conductivity isn't settled, since at 300 K the calculated widths of its phonons are on average 12.6% of their frequencies, and we trust this perturbation theory only up to 8%. The fitted force constants give no imaginary phonon.", "The solution itself came to 0.79 W/(m K), as a mean over directions. That and the figures below may be far off, and count as no values. In our tests, crystals that were too anharmonic mostly came out at 0.4 to 0.9 times their measured conductivities, but CuI at 4 times. The force constants were fitted to the forces in 92 randomly displaced supercells, with Born charges found by perturbation theory with r²SCAN.", "By direction, the solution came to 0.92 W/(m K) in the plane of a and b, and 0.53 along c.", "The heat capacity is 1.90 MJ/(m³ K). In displacements as large as classical thermal motion's, the cubic forces are 16% of the harmonic ones. The strongest bonds set that figure, which says little of a loosely held atom. Over all the modes, most of which carry little heat, the phonons' widths are on average 12.6% of their frequencies. Four-phonon collisions make 21% of the scattering of those that carry the heat.", "Half of the heat is carried by phonons below 33 cm⁻¹, and nine tenths below 385, in a spectrum that reaches 624 and whose widest gap runs from 474 to 510. Half is carried by free paths of over 1.7 nm, in modes that hold 2.0% of the heat capacity. Half is carried by phonons that are faster than 1.5 km/s, and half by those that live longer than 1.6 ps. These medians follow whichever modes still carry the heat, so more scattering can raise them.", "By frequency, in steps of 50 cm⁻¹ from zero, the shares of the heat are 56, 11, 8, 5, 3, 3, 1, 4 and 5%, with 3% above 450. By branch, counted from the lowest at each wavevector, the first 6 carry 21, 23, 9, 2, 2 and 2%, and the other 39 together 41%.", "These are the 8 modes with the largest shares of the heat on this mesh of 441 wavevectors, each with its number of equivalent wavevectors, its frequency, speed and lifetime, and their joint share: branch 2 at q = (1/7, 0, 0), ×6, 15 cm⁻¹, 1.9 km/s, 14 ps, 6.1%; branch 1 at q = (1/7, 0, 0), ×6, 11 cm⁻¹, 1.5 km/s, 16 ps, 4.6%; branch 2 at q = (0, 1/7, 1/3), ×6, 16 cm⁻¹, 1.7 km/s, 14 ps, 3.9%; branch 1 at q = (0, 1/7, 1/3), ×6, 15 cm⁻¹, 1.6 km/s, 12 ps, 3.0%; branch 2 at q = (1/7, 0, 1/3), ×6, 17 cm⁻¹, 1.8 km/s, 7.9 ps, 2.5%; branch 1 at q = (1/7, 0, 1/3), ×6, 15 cm⁻¹, 1.5 km/s, 11 ps, 2.4%; branch 3 at q = (1/7, 0, 0), ×6, 20 cm⁻¹, 2.3 km/s, 2.5 ps, 1.7%; branch 1 at q = (0, 0, 1/3), ×2, 7 cm⁻¹, 1.3 km/s, 35 ps, 1.5%. The modes nearest Γ also stand for the longer waves that the mesh misses, so their shares, and those of the lowest frequencies, depend on the mesh. The four-phonon rates are sampled at random, so the lifetime and share of a mode that is scattered mostly that way can be far off.", "It would be 14% higher without four-phonon scattering, the same with one isotope of each element, and the same by relaxation times, which treat every collision as resisting the flow. Tunnelling between modes gives 59% of it, or 0.46 W/(m K), which is left out of the shares of the heat above. Our own correction for the longest sound waves, which phono3py's mesh samples poorly, gives 5% of the conductivity. In grains of 100 nm, whose walls scatter every phonon, it is 0.76 W/(m K), or 96% as much. Of the heat in those grains, tunnelling aside, half is carried below 43 cm⁻¹ and nine tenths below 396, and the lowest three branches carry 50%. With the bulk crystal's tunnelling, the conductivity within such a grain is 0.89 W/(m K) along a, 0.89 along b and 0.51 along c. Tunnelling isn't calculated again for the mean values without four-phonon scattering, with one isotope of each element and in grains, but is held at 0.46 W/(m K).", "By the fitted force constants, the lowest optical mode at Γ is 56 cm⁻¹, moving the atoms mostly perpendicular to c, with 99% of its kinetic energy on Bi; and the lowest mode of the waves that double the cell, at q = (0, 0, 3/2), is 21 cm⁻¹, moving the atoms mostly perpendicular to c, with 92% of its kinetic energy on Bi. Under 40 cm⁻¹ the fit can be off by tens of cm⁻¹, and can hide a weak instability.", "At 300 K its phonons are strongly damped. Heat then also shifts their frequencies, which is left out, and can change the value by a third or more.", "A separate calculation of its harmonic spectrum, by frozen waves, found no imaginary mode at its own wavevectors.", "The remaining notes are on the crystal's structure and ground state.", "The crystal's relaxation moved far from the starting structure.", "Without spin–orbit coupling, a wide gap in r²SCAN of an oxide of Bi is typically within about 10% of the measured edge of absorption."]}, "run_times": {"this_property": ["Drawing of randomly displaced supercells: 1 s on 4 vCPUs (Intel Xeon).", "r²SCAN single point, 52 runs: from 16 s (45 atoms, 4 k-points) to 52 s (75 atoms, 2 k-points) on 4 vCPUs, summing to 22 min.", "r²SCAN single point, 44 runs: from 9 s (45 atoms, 9 k-points) to 28 s (75 atoms, 2×2×2 k-mesh) on 16 vCPUs (AMD EPYC), summing to 10 min.", "r²SCAN DFPT permittivity and Born charges with their ground state (15 atoms, 4×4×4 k-mesh, further k-points of its own for the field's response): 18 s on 16 vCPUs (AMD EPYC).", "phono3py and FourPhonon, phonon Boltzmann transport with three-phonon scattering and randomly sampled four-phonon processes, after a fit of force constants to given forces (15 atoms, 441 three-phonon q-points): 5.5 min on 16 vCPUs (AMD EPYC).", "Together these used 5.8 vCPU-hours."]}}